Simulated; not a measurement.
{"formula": "RbLiPtBr6", "space_group": "P312", "property": "effective masses", "method": {"name": "r²SCAN+rVV10 without spin–orbit coupling or phonons, as the bare bands' conductivity masses, averaged over each edge's carriers at 300 K", "program": "The DFT code and BoltzTraP2 26.3.1"}, "notes": ["A carrier's mass is the harmonic mean over directions.", "The distance to the next band is the least at one k-point, among the states within 0.1 eV of the edge.", "Spin–orbit coupling on its heavy atoms can change the masses markedly.", "Coordinates of k are in the reciprocal axes of the conventional cell.", "The remaining notes are on the crystal's structure and ground state.", "In our tests on compounds of Rh, Ir, Pd, Pt or Au with oxygen or a halogen, the gap in r²SCAN+rVV10 was typically 30 to 50% narrower than HSE06's, which may itself be too wide.", "With spin–orbit coupling a gap in r²SCAN+rVV10 is usually too narrow, so it needn't be nearer the real one than the gap without."], "caution": "Some of these results are doubtful; see the notes after them.", "structure": {"cell": {"a": 6.658, "c": 7.603}, "sites": [["Rb", "1a", 0, 0, 0], ["Li", "1d", "1/3", "2/3", 0.5], ["Pt", "1f", "2/3", "1/3", 0.5], ["Br", "6l", 0.372, 0.021, 0.6894]], "relaxed_in": "r²SCAN+rVV10", "starting_structure": "a calculated one from the Alexandria database"}, "values": {"electron_mass_mₑ": 5.6, "electron_masses_by_direction_mₑ": {"in the ab plane": 6.1, "along c": 4.8}, "electron_density_of_states_mass_mₑ": 12, "effective_density_of_conduction_states_at_300_K_per_cm3": 9.8e+20, "conduction_bottom_at": "near k = (0.46, −0.23, 0.35)", "distance_to_the_next_conduction_band_eV": 0.02, "hole_mass_mₑ": 5.3, "hole_masses_by_direction_mₑ": {"in the ab plane": 5.9, "along c": 4.4}, "hole_density_of_states_mass_mₑ": 7.0, "effective_density_of_valence_states_at_300_K_per_cm3": 4.6e+20, "valence_top_at": "K", "distance_to_the_next_valence_band_eV": 0.04}, "ground_state": {"method": "r²SCAN+rVV10", "program": "dft", "energy_above_hull_meV_per_atom": 83, "magnetic_order": "none"}, "notes_on_the_results": {"notes": ["The conduction band comes within 0.02 eV of its bottom at a point near k = (0.67, −0.33, 0.24) too."], "on_the_method": {"known_error": "We have no test on bands as narrow as its electrons' and holes', whose masses depend strongly on the functional, and whose real carriers often hop as small polarons."}}, "run_times": {"this_property": ["r²SCAN+rVV10 single point with band energies, 3 runs (9 atoms, 48 k-points): from 6 s (bands at 1 k-point) to 25 s (bands at 24 k-points) on 4 vCPUs (Intel Xeon), summing to 43 s.", "r²SCAN+rVV10 single point with band energies, 3 runs (9 atoms, 48 k-points): from 9 s (bands at 183 k-points) to 31 s (bands at 320 k-points) on 16 vCPUs (Intel Xeon), summing to 64 s.", "BoltzTraP2, band interpolation and Boltzmann transport (9 atoms, 7 bands, 204 irreducible k-points): 9 s on 4 vCPUs (Intel Xeon).", "Together these used 21 vCPU-minutes."]}}